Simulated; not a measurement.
{"series": "On fluorinated β-Ga₂O₃(010), with 11.6 F per nm², AlCl(CH₃)₂ hands one CH₃ after another to one Ga atom", "what_changes": "the number that the atom has already", "about": "These values are gathered from the members' own records, and the series may have further members that aren't given here. A pair of members is compared in the methods that have both. The methods disagree on it if two put it in opposite orders, each by more than any stated margin, and it's otherwise too close to tell if one is within that margin. Signs are counted likewise. A percentage is null where the mean size is within the margin. Agreement between methods doesn't show that they're right.", "quantities": [{"quantity": "the adsorption energy, in eV", "methods_and_checks": ["A model of a step in thermal atomic layer etching. Materials and reagents are varied systematically, so this pair needn't be a known or workable etch. A star marks what is bound to the surface. Each gas is the one written molecule, though some would condense or form dimers, as those of Al and Ga do strongly. Plane-wave PAW DFT on slabs in the DFT code, with no zero-point terms. A learned potential proposed the structures, r²SCAN+rVV10 converged them, and any other method is a single point on those. This sort missed our check against the temperatures at which chlorosilanes begin to exchange Cl for F on fluoride powders, which tests only an order. Over 14 cases, the path's highest point over the free reagent in r²SCAN+rVV10 put 16 of 22 like pairs (73%) in the measured order, where the mark was 75% and chance gives 50%. No other reagent or sort of surface was tested. Si(CH₃)₄, which doesn't react, lay above SiCl₄ on 5 of the 5 fluorides that have both values, where the mark was 5 of 6. No single step's measured barrier was found. RPBE has no dispersion term, so can put a state that dispersion binds, as it does a large adsorbed molecule, far too high. The methods' agreement is therefore also counted without it. A search with twice the effort and another seed led DFT to a highest saddle or a product over 0.1 eV lower in 8 of 28 repeated cases (by up to 1.19 eV), and to another sort of outcome in 3. On bare oxides alone, it found a lower one in 4 of 7. "], "members": [{"member": "0", "note": "F* + AlCl(CH₃)₂ → CH₃* + AlFCl(CH₃). The gas is bound as an adduct, by its Al to the surface's F. It's on the prepared surface, which can rebuild to a lower form. Its own record lists a doubt. Its path starts with one bond already parted, for which no saddle was located.", "r²SCAN+rVV10": -2.44, "HSE06-D3(BJ)": -2.31, "rev-vdW-DF2": -2.02, "RPBE": -0.79, "ωB97M-V": -2.34}, {"member": "1", "note": "F* + AlCl(CH₃)₂ → CH₃* + AlFCl(CH₃). The gas is bound as an adduct, by its Al to the surface's F. Once the gas had left, the ligand moved to another atom. It's on the prepared surface, which can rebuild to a lower form. Its own record lists a doubt.", "HSE06-D3(BJ)": -1.93, "rev-vdW-DF2": -1.69, "RPBE": -0.24, "ωB97M-V": -2.14}, {"member": "2", "note": "F* + AlCl(CH₃)₂ → CH₃* + AlFCl(CH₃). The gas is bound as an adduct, by its Al to the surface's F. It's on the prepared surface, which can rebuild to a lower form. The forms with several ligands are from one search alone. Before this step the metal atom has already moved 2.8 Å from its site. Its starting surface may be metastable. Its own record lists a doubt.", "HSE06-D3(BJ)": -1.89, "rev-vdW-DF2": -1.56, "RPBE": -0.05, "ωB97M-V": -2.01}]}, {"quantity": "the reaction energy, in eV", "methods_and_checks": ["A model of a step in thermal atomic layer etching. Materials and reagents are varied systematically, so this pair needn't be a known or workable etch. A star marks what is bound to the surface. Each gas is the one written molecule, though some would condense or form dimers, as those of Al and Ga do strongly. Plane-wave PAW DFT on slabs in the DFT code, with no zero-point terms. A learned potential proposed the structures, r²SCAN+rVV10 converged them, and any other method is a single point on those. This sort missed our check against the temperatures at which chlorosilanes begin to exchange Cl for F on fluoride powders, which tests only an order. Over 14 cases, the path's highest point over the free reagent in r²SCAN+rVV10 put 16 of 22 like pairs (73%) in the measured order, where the mark was 75% and chance gives 50%. No other reagent or sort of surface was tested. Si(CH₃)₄, which doesn't react, lay above SiCl₄ on 5 of the 5 fluorides that have both values, where the mark was 5 of 6. No single step's measured barrier was found. RPBE has no dispersion term, so can put a state that dispersion binds, as it does a large adsorbed molecule, far too high. The methods' agreement is therefore also counted without it. A search with twice the effort and another seed led DFT to a highest saddle or a product over 0.1 eV lower in 8 of 28 repeated cases (by up to 1.19 eV), and to another sort of outcome in 3. On bare oxides alone, it found a lower one in 4 of 7. "], "members": [{"member": "0", "note": "F* + AlCl(CH₃)₂ → CH₃* + AlFCl(CH₃). It's on the prepared surface, which can rebuild to a lower form. Its own record lists a doubt.", "r²SCAN+rVV10": -0.96, "HSE06-D3(BJ)": -1.19, "rev-vdW-DF2": -1.17, "RPBE": -1.32, "ωB97M-V": -0.95}, {"member": "1", "note": "F* + AlCl(CH₃)₂ → CH₃* + AlFCl(CH₃). Once the gas had left, the ligand moved to another atom. A first search with the ligand held on the reacting atom put it 1.8 eV higher in r²SCAN+rVV10. It's on the prepared surface, which can rebuild to a lower form. Its own record lists a doubt.", "r²SCAN+rVV10": -1.25, "HSE06-D3(BJ)": -1.28, "rev-vdW-DF2": -1.33, "RPBE": -1.17, "ωB97M-V": -1.3}, {"member": "2", "note": "F* + AlCl(CH₃)₂ → CH₃* + AlFCl(CH₃). It's on the prepared surface, which can rebuild to a lower form. The forms with several ligands are from one search alone. Before this step the metal atom has already moved 2.8 Å from its site. Its starting surface may be metastable. Other bonds changed too, so its value isn't this step's."}], "agreement": {"margin": 0.03, "all methods but RPBE": {"on_each_member's_sign": {"agree": 2, "disagree": 0}, "on_each_pair's_order": {"agree": 1, "disagree": 0}}, "all methods": {"on_each_member's_sign": {"agree": 2, "disagree": 0}, "on_each_pair's_order": {"agree": 0, "disagree": 1}}, "HSE06-D3(BJ) against r²SCAN+rVV10": {"on_each_member's_sign": {"agree": 2, "disagree": 0}, "on_each_pair's_order": {"agree": 1, "disagree": 0}, "mean_difference": -0.13, "mean_absolute_difference_as_percent_of_the_mean_size": 11.8, "mean_absolute_difference_in_changes_between_members_as_percent_of_their_mean_size": 69.0}, "rev-vdW-DF2 against r²SCAN+rVV10": {"on_each_member's_sign": {"agree": 2, "disagree": 0}, "on_each_pair's_order": {"agree": 1, "disagree": 0}, "mean_difference": -0.145, "mean_absolute_difference_as_percent_of_the_mean_size": 13.1, "mean_absolute_difference_in_changes_between_members_as_percent_of_their_mean_size": 44.8}, "ωB97M-V against r²SCAN+rVV10": {"on_each_member's_sign": {"agree": 2, "disagree": 0}, "on_each_pair's_order": {"agree": 1, "disagree": 0}, "mean_difference": -0.02, "mean_absolute_difference_as_percent_of_the_mean_size": 2.7, "mean_absolute_difference_in_changes_between_members_as_percent_of_their_mean_size": 20.7}, "RPBE against r²SCAN+rVV10": {"on_each_member's_sign": {"agree": 2, "disagree": 0}, "on_each_pair's_order": {"agree": 0, "disagree": 1}, "mean_difference": -0.14, "mean_absolute_difference_as_percent_of_the_mean_size": 19.9, "mean_absolute_difference_in_changes_between_members_as_percent_of_their_mean_size": 151.7}}}]}